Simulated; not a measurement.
{"formula": "BaMg5Bi4", "space_group": "P-3m1", "property": "point defect", "of": {"defect": "interstitial Bi"}, "method": {"name": "r²SCAN+rVV10 supercell at one k-point, searched from several starting structures in PBEsol, corrected for its size, and set against HSE06's band edges", "program": "VASP 6.6.1, with our DFT code for the band edges and the permittivity, and pydefect 0.10.1 for the correction"}, "notes": ["Charges from +1 to −3 were calculated, in a supercell of 60 atoms whose images lie 9.5 Å apart. There, at one mean-value k-point, away from Γ, VASP relaxed 18 defect structures with PBEsol, and then, with r²SCAN+rVV10, the best at each charge that the defect held. A relaxation stops, often at its first step in the second functional, once it is predicted to gain under 4 meV more in the first or 8 meV in the second, and that gain is counted. One that runs out of steps may have up to 50 meV left. The size correction (after Kumagai and Oba) uses a static permittivity of 23 to 24 by axis.", "Only its likeliest places were calculated, so a lower one may have been missed. Only the nearest neighbours are listed, so longer bonds may be left out.", "The remaining notes are on the crystal's structure and ground state.", "Without spin–orbit coupling, the gap in r²SCAN+rVV10 of a compound of Pb, Bi or Po can be far wider than the real one, as it is in PbTe and Bi₂Te₃.", "With spin–orbit coupling a gap in r²SCAN+rVV10 is usually too narrow, so it needn't be nearer the real one than the gap without."], "caution": "Some of these results are doubtful; see the notes after them.", "structure": {"cell": {"a": 4.756, "c": 15.643}, "sites": [["Ba", "1a", 0, 0, 0], ["Mg", "1b", 0, 0, 0.5], ["Mg", "2d", "1/3", "2/3", 0.2048], ["Mg", "2d", "1/3", "2/3", 0.67], ["Bi", "2d", "1/3", "2/3", 0.3962], ["Bi", "2d", "1/3", "2/3", 0.8581]], "relaxed_in": "r²SCAN+rVV10", "starting_structure": "a calculated one, made by putting other elements into a structure from the Materials Project or the Crystallography Open Database and relaxing it with the learned potential PET-OMat"}, "values": {"host_band_gap_eV": 0.59, "stable_charges": null, "transition_levels": [{"charges": "+1/0", "above_valence_band_eV": null, "below_conduction_band_eV": null}], "formation_energy_with_fermi_level_at_valence_band_top_eV": {"+1": 1.5, "0": null, "-1": 2.6}, "formation_energy_with_fermi_level_in_mid_gap_eV": 1.79, "growth_for_these_energies": {"favours_the_defect": "most", "chemical_potentials_from_elements_at_0_K_eV": {"Bi": 0.0}, "in_equilibrium_with": ["the phases into which the crystal would decompose, in its place", "elemental Bi"]}, "opposite_growth": {"chemical_potentials_from_elements_at_0_K_eV": {"Bi": -0.78}, "in_equilibrium_with": ["the phases into which the crystal would decompose, in its place", "elemental Mg", "solid Mg₃Bi₂ from the Materials Project"], "adds_to_formation_energy_eV": 0.78}, "unpaired_electrons": {"+1": 0, "0": 1}}, "ground_state": {"method": "r²SCAN+rVV10", "program": "our DFT code", "energy_above_hull_meV_per_atom": 7, "magnetic_order": "none"}, "notes_on_the_results": {"notes": ["Aligned by the mean electrostatic potential, HSE06's valence-band top lies 0.15 eV below r²SCAN+rVV10's, and its conduction-band bottom 0.02 eV below r²SCAN+rVV10's, whose gap is 0.46 eV with the supercell's settings. Spin–orbit coupling is left out, and may narrow that gap by up to about 1 eV. Unless it is said below, a deep level stays put while those edges move, so its depth changes by that edge's shift.", "It isn't known whether the defect can turn negative.", "At a charge of +1, it has 4 Mg at 2.79 to 3.06 Å and 3 Bi at 3.13 to 3.22 Å, and one Mg atom has moved 0.8 Å away from it. At a charge of 0 the defect has the localised electron. 31% of its orbital is on one Bi, with 39% in all on three more Bi nearby. The first Bi's 4 bonds to Mg, of 2.79 to 3.06 Å, change by between −0.16 and +0.04 Å. The Bi moves 0.23 Å relative to those neighbours.", "At a charge of −1 it or the atoms near it can rearrange, but the best such structure that was found misses being stable by 0.21 eV where it comes nearest: it has 5 Mg at 2.73 to 3.29 Å and 2 Bi at 3.13 to 3.22 Å, and one Mg atom has moved 0.8 Å away from it.", "These energies put the crystal 7 meV per atom above its competing phases of other formulas, which is within the functional's error, so it is taken as level with them, which narrows the chemical potentials' range or fixes them.", "The following capture's numbers are only for information, and aren't settled, since the energy of one of its two charges isn't. At a charge of 0 the defect can capture a hole from the valence-band top, which frees 0.30 eV. The atoms then move, by 5.3 amu^½ Å in mass-weighted distance, and give 0.28 eV to phonons, so the emission peaks at 0.03 eV. Of that relaxation, 0.05 eV is the correction for the cell's size, mostly for the ions' polarisation beyond it. The motion and its forces are only those within the cell. By the forces that set off that motion, the phonons' mean energy is 19 meV, and so the Huang–Rhys factor is 15. That makes the band 0.17 eV wide at half its height in the cold, and 0.29 eV at 300 K. The two states' parabolas cross 0.00 eV up, which is the classical barrier to capture without light. Any error in HSE06's gap passes into these energies.", "At a charge of 0 the electron is loosely trapped. In our tests such ones came out up to 1.1 eV deeper than in HSE06, so that charge's energy and levels aren't settled. A separate search, for the crystal's doping limits, found this defect lower, with a formation energy at the valence-band top of 1.33 eV at a charge of +3. So which charges are stable isn't settled, nor is any level or energy that this undercuts.", "These numbers aren't settled, and are only for information. The charges that came out stable are +1 and 0. With the Fermi level at the valence-band top, the formation energy came out at 1.80 eV at a charge of 0. A localised carrier's energy is from an orbital of the distorted cell without it, and moves with its band edge from r²SCAN to HSE06. Counted from the valence-band top, the runs put the level (+1/0) at 0.30 eV."], "on_the_method": {"known_error": "This sort of defect wasn't checked systematically, but donors' levels deeper than 0.1 eV were 0.4 eV from measured ones on average, and anion vacancies' 0.6 eV; formation energies were 0.5 eV off for Schottky and Frenkel pairs, nearly all in halides, and a like calculation of neutral oxygen vacancies was 0.8 eV off."}}, "run_times": {"this_property": ["Our DFT code, r²SCAN single point, 2 runs (10 atoms): 6 s (36 k-points) and 8 s (144 k-points) on 4 vCPUs (AMD EPYC).", "Our DFT code, r²SCAN single point with band energies (10 atoms, 98 k-points, bands at 76 k-points): 11 s on 16 vCPUs (AMD EPYC).", "Our DFT code, r²SCAN single point with band energies, 3 runs (10 atoms, 98 k-points): from 8 s (bands at 5 k-points) to 12 s (bands at 26 k-points) on 4 vCPUs (AMD EPYC), summing to 31 s.", "Our DFT code, HSE06 single point with band energies (10 atoms, 72 k-points, bands at 1 k-point): 69 s on 16 vCPUs (AMD EPYC).", "Our DFT code, r²SCAN single point with band energies (10 atoms, 72 k-points, bands at 4 k-points): 5 s on 4 vCPUs (AMD EPYC).", "Our DFT code, r²SCAN DFPT Γ-point phonons, permittivity and Born charges with their ground state (10 atoms, 144 k-points, 1,125-point k-mesh for the density and further k-points of its own for the field's response): 2.6 min on 16 vCPUs (AMD EPYC).", "pydefect, finite-size charge corrections, 27 runs: 2 to 3 s each on 4 vCPUs, summing to 59 s.", "Its runs, timed or not, include those on the perfect crystal, and any on an element, but not those behind its hull of competing phases."]}}